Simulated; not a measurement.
{"formula": "GeN2", "space_group": "Pa-3", "property": "band gap under pressure", "method": {"name": "r²SCAN, from cells of slightly less and more volume with the shape and atoms relaxed, at 0 K", "program": "dft", "known_error": "In our tests of r²SCAN on nine mostly stiff crystals without moments, the gap's dE/d ln V was on average 1.0 eV from the measured one and its dE/dP 7 meV per GPa, though a soft crystal's error per GPa can be many times that."}, "notes": ["The remaining notes are on the crystal's structure and ground state.", "The gap in r²SCAN is typically 20 to 30% too narrow, by our tests."], "values": {"gap_slope_with_pressure_meV_per_GPa": 40.6, "gap_slope_with_log_volume_eV": -11.1, "least_direct_gap_slope_with_log_volume_eV": -12.8, "hydrostatic_bulk_modulus_GPa": 274}, "measured": ["Measured: bulk modulus 284 GPa."], "structure": {"cell": {"a": 4.678}, "sites": [["Ge", "4a", 0, 0, 0], ["N", "8c", 0.4103, 0.4103, 0.4103]], "relaxed_in": "r²SCAN", "starting_structure": "a calculated one from the Open Quantum Materials Database"}, "ground_state": {"method": "r²SCAN", "program": "dft", "energy_above_hull_meV_per_atom": 325, "band_gap_eV": 2.97, "magnetic_order": "none"}, "notes_on_the_results": {"notes": ["With 2% less and more volume (steps of 0.02 in ln V), and the shape and atoms relaxed, the pressure changes by +5.75 and −5.21 GPa, which is a bulk modulus of 274 GPa.", "The r²SCAN gap changes by +222 meV when squeezed and by −223 meV when stretched, so dE/d ln V is −11.13 eV and dE/dP is 40.6 meV per GPa.", "The least direct gap changes by +258 meV when squeezed and by −254 meV when stretched, so its dE/d ln V is −12.81 eV and its dE/dP is 46.7 meV per GPa."]}, "run_times": {"this_property": ["r²SCAN relaxation in a fixed cell, 3 runs (12 atoms, 432 k-points): from 12 s (1 step) to 23 s (3 steps) on 4 vCPUs, summing to 48 s.", "r²SCAN single point with band energies, 3 runs (12 atoms, 5×5×5 k-mesh, bands at 33 k-points): 4 s each on 4 vCPUs (AMD EPYC), summing to 12 s.", "Together these used 4.0 vCPU-minutes."]}}